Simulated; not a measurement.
{"formula": "FrSr2Ta3O10", "space_group": "P4/mmm", "property": "relaxed structure and formation energy", "method": {"name": "r²SCAN", "program": "dft", "known_error": "On oxides and halides in our tests, it missed measured formation enthalpies by 0.07 eV per atom and volumes by 1% on average."}, "notes": ["A learned potential took the relaxation's first steps, and DFT finished it. No distortion of lower symmetry was looked for, except any that an order of spins or orbitals brings, so the crystal may be unstable against one.", "The values with spin–orbit coupling rest on a further run, with no atom moved. All the others leave it out.", "The hull is built from a list of measured and predicted phases of these elements, in the same method. Most of those were relaxed by a learned potential and then loosely by DFT, which in a few left the potential's cell as it was.", "A label such as Ta1 counts that element's sites, in the structure's order.", "Our list of phases has no other structure of this formula, so none was compared.", "Nearly all the compounds of Fr from which the hull is built are copies of like elements' compounds, so a missing competing phase is likelier than usual.", "Francium has no stable isotope, so this crystal is radioactive.", "The gap in r²SCAN is typically 20 to 30% too narrow, by our tests."], "values": {"formation_energy_eV_per_atom": -3.181, "energy_above_hull_meV_per_atom": 0, "band_gap_eV": 2.52, "gap_is_direct": false, "least_direct_gap_eV": 2.91, "density_g_per_cm3": 7.55, "volume_Å3_per_atom": 15.14, "magnetic_order": "none", "formation_energy_with_spin_orbit_eV_per_atom": -3.178, "band_gap_with_spin_orbit_eV": 2.49, "least_direct_gap_with_spin_orbit_eV": 2.85, "dimensions_of_bonding": 3, "is_polar": false, "nearest_neighbours_Å": {"Ta–O": 1.77, "Sr–O": 2.61, "Fr–O": 3.26}, "neighbours": {"Fr": "8 O at 3.26 Å [FrO₈ cube]", "Sr": "12 O (4 at 2.61, 4 at 2.80 and 4 at 2.98 Å) [SrO₁₂ cuboctahedron]", "Ta1": "6 O (2 at 1.95 and 4 at 1.97 Å) [TaO₆ octahedron]", "Ta2": "6 O (1 at 1.77, 4 at 2.01 and 1 at 2.39 Å) [TaO₆ octahedron, uneven bonds, angles 78 to 102°]", "O1": "2 Ta at 1.97 Å (180° apart) and 4 Sr at 2.98 Å", "O2": "1 Ta at 1.77 Å and 4 Fr at 3.26 Å", "O3": "2 Ta at 1.95 and 2.39 Å (180° apart) and 4 Sr at 2.80 Å", "O4": "2 Ta at 2.01 Å (157° apart) and 2 Sr at 2.61 Å"}, "shortest_distances_of_other_pairs_Å": {"Sr–Ta": 3.5, "Fr–Fr": 3.94, "Sr–Sr": 3.94, "Ta–Ta": 3.94}, "lowest_mixture_of_other_formulas": [{"formula": "Sr2Ta2O7", "space_group": "Cmcm", "share_of_atoms": 0.688, "formation_energy_eV_per_atom": -3.331, "structure_is_from": "the Materials Project"}, {"formula": "Fr8Ta6O19", "space_group": "I4/m", "share_of_atoms": 0.188, "formation_energy_eV_per_atom": -2.728, "structure_is_by_analogy": true}, {"formula": "Fr3Ta5O14", "space_group": "Pbam", "share_of_atoms": 0.125, "formation_energy_eV_per_atom": -2.963, "structure_is_by_analogy": true}], "energy_above_that_mixture_meV_per_atom": -9}, "structure": {"cell": {"a": 3.94, "c": 15.601}, "sites": [["Fr", "1a", 0, 0, 0], ["Sr", "2g", 0, 0, 0.357], ["Ta", "1d", 0.5, 0.5, 0.5], ["Ta", "2h", 0.5, 0.5, 0.2214], ["O", "2e", 0, 0.5, 0.5], ["O", "2h", 0.5, 0.5, 0.1079], ["O", "2h", 0.5, 0.5, 0.3748], ["O", "4i", 0, 0.5, 0.2474]], "relaxed_in": "r²SCAN", "before_relaxation": {"source": "a guess, made by putting other elements into another crystal's structure, with its cell estimated from like compounds, by learned potentials and a fit to DFT's volumes", "space_group": "P4/mmm", "cell": {"a": 3.942, "c": 15.644}, "sites": [["Fr", "1a", 0, 0, 0], ["Sr", "2g", 0, 0, 0.3565], ["Ta", "1d", 0.5, 0.5, 0.5], ["Ta", "2h", 0.5, 0.5, 0.2195], ["O", "2e", 0, 0.5, 0.5], ["O", "2h", 0.5, 0.5, 0.1056], ["O", "2h", 0.5, 0.5, 0.3743], ["O", "4i", 0, 0.5, 0.2465]]}}, "notes_on_the_results": {"notes": ["Through its 12 O, Sr shares faces with 5 Sr and 8 Ta, and corners with 8 Sr. Through its 6 O, Ta1 shares faces with 8 Sr, and corners with 6 Ta (Ta–O–Ta 180°). Through its 6 O, Ta2 shares faces with 4 Sr, and corners with 5 Ta (Ta–O–Ta 157 to 180°). That count leaves out Fr.", "The formation energy is relative to bcc Fr (a calculated form, as the solid has never been made), fcc Sr (ferromagnetic in r²SCAN, unlike the real metal; the moments lower that metal by about 8 meV per Sr atom), bcc Ta and O₂ molecules.", "The relaxed crystal is itself among the listed phases, one built by analogy with a form of CsSr₂Ta₃O₁₀.", "No moments survive from a start with parallel spins.", "The band gap is indirect, from A to Γ. The least direct gap lies at Γ."]}, "run_times": {"relaxation_and_ground_state": ["The learned potential PET-MAD, first guess at the structure, which DFT may not use (16 atoms): 10 s on 4 vCPUs (AMD EPYC).", "r²SCAN single point, 3 runs (16 atoms): from 9 s (32 k-points) to 30 s (36 k-points, spin-polarised) on 4 vCPUs (AMD EPYC), summing to 59 s.", "r²SCAN relaxation (16 atoms, 36 k-points, 9 steps): 62 s on 4 vCPUs (AMD EPYC).", "r²SCAN single point with band energies, 2 runs (16 atoms, 32 k-points): 12 s (bands at 6 k-points) and 24 s (bands at 41 k-points) on 4 vCPUs (Intel Xeon).", "r²SCAN+SOC single point with band energies (16 atoms, 32 k-points, bands at 9 k-points): 28 s on 16 vCPUs (AMD EPYC).", "Together these used 19 vCPU-minutes."]}}